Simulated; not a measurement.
{"formula": "Ca3Ir4Ge4", "space_group": "I-43m", "property": "surface energy and work function", "of": {"face": "(1 0 0)", "terminations": ["half a plane of Ca, with 2 Ir at 1.02 Å beneath it as cut", "half a plane of Ca, with 2 Ir at 1.02 Å beneath it as cut"]}, "method": {"name": "r²SCAN on a slab", "program": "dft", "known_error": "In our r²SCAN tests, work functions were 0.2 eV too low on average and up to 0.7 (37 faces of 16 crystals), and five elements' mean surface energies within 21% of measurement; compounds' are untested."}, "notes": ["The surface stress is rough: in our test on one face of a metal, it went from 0.8 to 1.9 N/m with the mesh and the thickness.", "The cut leaves half of one plane on each side, and a face that ends in a whole plane can have very different values.", "The slab's two sides end in the same planes, but their atoms may lie differently, so its energy and stress are their means, and any pair of numbers has one for each.", "The slab is bare and stoichiometric. A learned potential (PET-OMat) chose its cut and starting positions, from which r²SCAN relaxed it, with its middle held. A reconstruction may have been missed, and no other thickness was tried.", "The values leave out spin–orbit coupling."], "values": {"mean_surface_energy_J_per_m2": 1.38, "work_function_eV": [2.81, 2.93], "mean_tensile_surface_stress_averaged_over_directions_N_per_m": 0.3, "outer_atoms_move_out_from_slab_middle_A": [{"Ca": {"least": -0.38, "greatest": -0.24}}, {"Ca": {"least": -0.42, "greatest": -0.23}}]}, "structure": {"cell": {"a": 7.582}, "sites": [["Ca", "6b", 0, 0.5, 0.5], ["Ir", "8c", 0.1345, 0.1345, 0.1345], ["Ge", "8c", 0.3131, 0.3131, 0.3131]], "relaxed_in": "r²SCAN", "starting_structure": "a calculated one from the Materials Project", "slab": {"atoms": 66, "thickness_A": 11.4, "surface_cell": {"a": 7.58, "b": 15.16, "gamma": 90.0}}}, "ground_state": {"method": "r²SCAN", "program": "dft", "energy_above_hull_meV_per_atom": 0, "magnetic_order": "none"}, "notes_on_the_results": {"notes": ["The cut breaks 10.4 Ca–Ge (3.11 Å), 10.4 Ca–Ir (3.12 Å), 7.0 Ca–Ca (3.79 Å), 7.0 Ir–Ge (2.50 Å) and 7.0 Ir–Ir (2.88 Å) bonds per nm², besides 10.4 Ca–Ge (3.64 Å) contacts, for the two new faces together.", "Another cut of this face gives 1.46 J/m², as the mean of its two sides."]}, "run_times": {"this_property": ["The learned potential PET-OMat, first guess at the structure, which DFT may not use (11 atoms): 10 s on 4 vCPUs (AMD EPYC).", "The learned potential PET-OMat, screening and relaxations of candidate slabs, 4 runs (at most 112 atoms): from 79 s (1 face) to 4.6 min (7 faces) on 16 vCPUs, summing to 11 min.", "r²SCAN relaxation in a fixed cell (22 atoms, 36 k-points, cell with vacuum, 5 steps): 2.3 min on 4 vCPUs (Intel Xeon Platinum 8488C).", "r²SCAN relaxation in a fixed cell (33 atoms, 25 k-points, cell with vacuum, 5 steps): 5 s on one H100 GPU.", "r²SCAN relaxation in a fixed cell (66 atoms, 15 k-points, cell with vacuum, 6 steps): 2.3 min on 16 vCPUs (AMD EPYC 9R45).", "r²SCAN single point, 3 runs: from 2.2 min (11 atoms, 1,152 k-points) to 3.8 min (22 atoms, 81 k-points, cell with vacuum) on 4 vCPUs (Intel Xeon), summing to 8.4 min.", "r²SCAN single point, 3 runs: from 45 s (33 atoms, 64 k-points, cell with vacuum) to 3.4 min (66 atoms, 32 k-points, cell with vacuum) on 16 vCPUs (AMD EPYC), summing to 5.9 min.", "r²SCAN single point (11 atoms, 1,134 k-points): 5 s on one H100 GPU.", "r²SCAN relaxation in a fixed cell, 3 runs (44 atoms, cell with vacuum, 6 steps): from 2.5 min (20 k-points) to 2.9 min (24 k-points) on 16 vCPUs (Intel Xeon), summing to 8.2 min.", "r²SCAN single point, 4 runs: from 83 s (44 atoms, 48 k-points, cell with vacuum) to 3.1 min (44 atoms, 54 k-points, cell with vacuum) on 16 vCPUs, summing to 9.2 min.", "Together these used 10 vCPU-hours and 10 s of an H100.", "These runs were for 6 cuts of its faces together."]}}